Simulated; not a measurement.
{"title": "Selective deposition: a molecule's loss from a full layer of SiMe₃(NMe₂) [(dimethylamino)trimethylsilane] on bare W(110), by heat", "notation": "A star marks what is bound to the surface. Where an atom or a bond is called the face's, it may be the layer's.", "scope": "Only a few sorts of loss were searched, and “the by-product” is whatever leaves the layer. The molecule's going back as it came isn't among them. What a scission leaves on the metal wasn't followed further.", "series": [{"series": "Selective deposition: a molecule's loss from a layer of SiMe₃(NMe₂) [(dimethylamino)trimethylsilane] on each surface, by heat", "what_changes": "the surface"}, {"series": "Selective deposition: a molecule's loss from a layer of each inhibitor on bare W(110), by heat", "what_changes": "the inhibitor"}], "method": {"slab": "The slab was cut from the bulk crystal, with 4 atomic layers. The lowest 2 are held at the bulk's places. Its pattern was then repeated in a wider cell. It carries a layer of SiC₅H₁₄N from SiMe₃(NMe₂), held by C–W and N–W bonds (SiMe₃(NMe₂) → SiC₅H₁₄N* + ½ H₂), with 3 in the cell, or 2.0 per nm². Learned potentials proposed that packing, and it's full by our own criterion. For each sort of loss up to three molecules were tried, from the half that the potential finds better held (or the nearest pairs, for a disulfide), and the easiest is given. A weaker one may go sooner, and the last ones later. For this record DFT relaxed all but the 42 held atoms of the slab's 147 (W₈₄Si₃C₁₅H₄₂N₃), in a periodic cell of 12.94 by 12.94 Å at 118° (1.48 nm²) that is 27.5 Å high.", "dft": "Plane-wave PAW DFT, with a cutoff of 510 eV (around which the plane waves fade out), a 2×2 mesh of k-points shifted from Γ by 0.5 and 0.5 of a step, Gaussian smearing of 0.2 eV and a dipole correction. Structures were converged on r²SCAN+rVV10's own forces, to 0.03 eV/Å unless a doubt says otherwise, by our optimiser, in which a learned potential only chooses the next point. Each energy is then a single point with a search for lower electronic states, magnetic ones included. The values in optB88-vdW, rev-vdW-DF2 and RPBE are such single points on r²SCAN+rVV10's structures, and not those methods' own minima or saddles. RPBE has no dispersion term, so can put a state that dispersion binds, as it does a large adsorbed molecule, far too high.", "search_for_reactions": "The sorts of reaction were chosen by rule, from the molecule's groups and the face's sites. Each was searched with the potential PET-MAD (PET-MAD-S 1.6, learned from r²SCAN without spin), with D3(BJ) added, from many conformers at a few sites of each kind, by climbing from half-made bonds and by driving them. DFT followed the likeliest paths of the likeliest sorts, going by their tops and by how firmly their products are held. A product is its own path's, and a lower one may lie at another site. A saddle has a negative curvature in DFT, and was followed down on both sides. No barrier was searched for between the layer and a path's own start. A lower path, or another reaction altogether, may exist.", "warnings": "The optimiser's points go through the program's interface for dynamics, which can warn of a trajectory's energy whenever the search jumps to an unrelated structure. A real change of electronic state at a given structure shows against its single point, and is then listed as a doubt.", "states": "All of these are r²SCAN+rVV10's, unless a key names another method. An atom's number is its place in the cell, and a bonded neighbour is any atom within about 1.3 times the sum of the covalent radii, which at a saddle can be a mere contact. Energies count from the surface before the step, with any arriving gas far away. An imaginary wavenumber is from DFT's curvature along a direction that the optimiser's model gave, so its size is a lower limit. The dipole is the whole cell's, and is positive where its positive end is on top. Lists of vibrations hold the other atoms still, and so can give a smaller imaginary one. Positions are those of the molecule and the atoms that hold it, with the vacuum along +z."}, "known_errors": ["This method's transition states missed our check against measurements: r²SCAN+rVV10 put 18 of 19, mostly of small molecules on silicon and metals, lower against the gas than experiments do, and was off by 0.38 eV on average (76% of their mean size, or 3.7 decades in a rate at 250 °C), and rev-vdW-DF2 by 0.30 eV (59%). A second check judged r²SCAN+rVV10's mean errors by pass marks that we fixed beforehand. Its measurements are mostly of small molecules, and its desorptions mostly of weakly bound ones, near 200 K. The 55 free-energy barriers to desorption from metals were 22% off, mostly too high, which passes, but is no better than guessing one value for all (rev-vdW-DF2 was 30% off, mostly too low, and misses). Without Au and Ag r²SCAN+rVV10's error is 32%, which would miss. The 31 on bare oxides and graphite were 18% off, which passes (rev-vdW-DF2 was 29% off, and misses). The 20 prefactors of desorption were 1.5 decades off, mostly too high, which only just passes, but is no better than guessing one value for all. The 16 free-energy barriers to a first reaction on metals were 26% off, mostly too low, which misses (rev-vdW-DF2 was 26% off, mostly too low, and misses). The 14 free-energy barriers to a layer's decomposition on metals were 51% off, mostly too high, which misses, and is no better than guessing one value for all (rev-vdW-DF2 was 50% off, and misses). The worst was four times too high, in a perfect layer that left its fragments no free site, and 3 more layers gave no value. The 10 chances that a precursor reacts at a collision were 4.2 decades off, too high in 8, which misses, and is no better than guessing one value for all (rev-vdW-DF2 was 4.0 decades off, too high in 8, and misses). About half of those references are our estimates from the dose that saturates a face, whereas the calculation is for its best site. The 12 chances that H₂ or CH₄ reacts at a collision with a metal were 1.6 decades off, too high in 12, which passes (rev-vdW-DF2 was 1.0 decades off, too high in 10, and passes). The 43 full layers' densities were 27% off, which misses. On metals the outcome was right for 42 of 43 molecules that react on heating, and 18 of 27 that leave whole, which misses. Another 5 of its slowest cases hadn't ended. No rate was checked for a precursor of Mo, Ru or Hf, on a native oxide, or for any precursor on a layer.", "Outside the rates, energies are electronic ones, extrapolated to no smearing, with no zero-point, thermal or entropy terms and no spin–orbit coupling. They hold for this slab and coverage, and the slab's size wasn't varied for this case.", "The layer is one small, perfect patch, and its neighbours' rearranging adds noise to every energy. A molecule beside a gap, a step or an earlier loss may go much sooner. One that has made further bonds to the face or to its neighbours, which this layer leaves out, may go much later.", "These are calculated steps on ideal slabs, and no forecast of whether or where a film grows, even where the methods agree. A rule that we built on such steps called 22 of 50 published cases of selective deposition rightly (44%), where always saying “no selectivity” gets 25."], "doubts": ["Only the scission of one of each molecule's Si–C bonds was searched. Its other bonds may part far sooner.", "Some of these results are doubtful; see the notes after them."], "reactions": [{"sort": "Si–C scission", "equation": "C₅H₁₄NSi* → CH₂* + C₄H₁₂NSi*", "reacting_bonds": {"where_the_path's_search_began": "with the Si brought to a W atom bonded to one N and ten W, for the second molecule that was tried", "bonds_to_break": ["Si85–C86"], "pairs_that_the_search_drew_together": ["Si85–W71"], "bonds_free_to_break_or_stay": ["N98–W71"]}, "outcome": "One saddle was found on the path.", "values": [{"quantity": "energy of the highest saddle, from the surface before it", "eV": {"r²SCAN+rVV10": 0.15, "optB88-vdW": 0.23, "rev-vdW-DF2": 0.16, "RPBE": 0.28}, "agreement": "The slab's 3 methods with dispersion agree on the sign, and span 0.08 eV, or 53% of r²SCAN+rVV10's value. RPBE, without dispersion, has the same sign as r²SCAN+rVV10."}, {"quantity": "reaction energy with all the products on the surface, from the surface before it", "eV": {"r²SCAN+rVV10": -0.3, "optB88-vdW": -0.12, "rev-vdW-DF2": -0.24, "RPBE": 0.0}, "agreement": "The slab's 3 methods with dispersion agree on the sign, and span 0.18 eV, or 60% of r²SCAN+rVV10's value."}], "states": [{"state": "the path's start", "is": "a minimum", "energy_eV": 0.0, "lengths_Å": {"Si85–C86": 1.88, "Si85–W71": 3.39, "N98–W71": 2.39}}, {"state": "the saddle", "is": "a saddle", "energy_eV": 0.15, "lengths_Å": {"Si85–C86": 2.07, "Si85–W71": 3.09, "N98–W71": 2.31}, "imaginary_wavenumber_per_cm": 86, "bonded_neighbours_Å": {"W71": "N98 2.31, 10 W at 2.66 to 3.28", "Si85": "N98 1.84, C89 1.89, C93 1.91, C86 2.07, W72 2.75", "C86": "H87 1.10, H88 1.15, Si85 2.07, W76 2.25, W72 2.28, W75 2.36", "N98": "C97 1.48, C99 1.48, Si85 1.84, W71 2.31"}, "bader_charges_e": {"W71": 0.28, "Si85": 2.54, "C86": -1.14, "N98": -1.45}, "work_function_eV": 2.97, "dipole_e_Å": 1.7}, {"state": "the path's end", "is": "a minimum", "energy_eV": -0.3, "lengths_Å": {"Si85–C86": 2.89, "Si85–W71": 2.86, "N98–W71": 2.32}, "bonded_neighbours_Å": {"W71": "N98 2.32, 10 W at 2.64 to 3.26", "Si85": "N98 1.86, C89 1.90, C93 1.90, W72 2.58, W67 2.81", "C86": "H87 1.09, H88 1.15, W76 2.10, W72 2.26, W75 2.30", "N98": "C99 1.47, C97 1.48, Si85 1.86, W71 2.32"}, "bader_charges_e": {"W71": 0.28, "Si85": 1.88, "C86": -0.85, "N98": -1.43}, "work_function_eV": 2.93, "dipole_e_Å": 1.73, "other_bonds_since_the_reactants": "W67–Si85, W67–C89 and W67–H92 formed"}], "vibrations_at_its_top": {"method": "r²SCAN+rVV10, harmonic, with imaginary wavenumbers written as negative", "moving_atoms": "C3H8Si", "zero_point_energy_less_the_reactants_eV": -0.01, "wavenumbers_per_cm": [3097, 3096, 3063, 3035, 2992, 2948, 2945, 2454, 1458, 1452, 1427, 1411, 1378, 1261, 1250, 904, 857, 787, 759, 753, 722, 674, 630, 620, 523, 423, 363, 341, 327, 297, 258, 234, 185, 171, 131, -49]}, "positions_Å": {"the saddle": "W71 1.91 9.21 12.81; W72 1.76 11.96 12.70; W75 4.45 10.36 12.62; W76 4.28 13.10 12.60; Si85 1.84 11.05 15.30; C86 3.46 11.78 14.22; H87 3.87 12.55 14.89; H88 4.07 10.87 14.56; C89 0.11 11.45 15.93; C93 2.74 11.45 16.94; C97 3.14 8.61 15.78; N98 1.96 9.22 15.13; C99 0.79 8.54 15.73", "the path's end": "W67 -0.78 10.92 12.77; W71 1.92 9.19 12.79; W72 1.74 11.97 12.77; W75 4.43 10.37 12.65; W76 4.29 13.12 12.60; Si85 0.99 10.81 14.95; C86 3.54 11.88 14.13; H87 3.55 12.40 15.09; H88 3.98 10.88 14.49; C89 -0.85 10.58 15.40; C93 1.51 11.68 16.56; C97 2.92 8.94 15.92; N98 1.70 9.10 15.09; C99 0.80 8.05 15.59"}}], "rates": {"about": "Rates are by transition-state theory, from each named method's energies on r²SCAN+rVV10's structures, with a value for each temperature. The spread is the range of the methods' logarithms. rev-vdW-DF2 and optB88-vdW are close kin, so their agreement shows little. Gases are ideal, with their translation, rigid rotation, symmetry number and spin. Calculated vibrations are r²SCAN+rVV10's harmonic ones, of the whole molecule and of the surface's light atoms that it engages. A small imaginary one counts as real, and any under 50 cm⁻¹ is raised to that. Estimated vibrations come from a rule of ours, which turns a gas's rigid motions into soft vibrations and is fitted to calculated ones, so their prefactors are only typical ones. On 919 calculated states, most of them outside that fit, it misses the free energy's thermal part by 12% on average (about 13-fold in a rate at 280 °C), and by far more with bulky ligands, so it's shifted to match a like calculated state where there is one. “At once” marks a constant over kT/h, about 10¹³ s⁻¹, where this theory fails and no spread is given. A reaction's rate is how fast an unreacted site is converted for good, if that were its only reaction. A product can fall back until its by-product leaves, or until a further step uses it up, which is assumed to take a second. Only the time that a site spends unreacted is counted, so a rate can exceed that step's. Tunnelling, other conformers and a weakly bound molecule's free gliding are left out, so the spread isn't the whole error. These are single steps on an ideal face, and not rates of growth.", "celsius": [150, 250, 350, 450], "reactions": [{"equation": "C₅H₁₄NSi* → CH₂* + C₄H₁₂NSi*", "note": "By r²SCAN+rVV10 at 150 °C its product mostly falls back, so its rate rests on the assumed further step, and would be higher if that is quicker, as when its parts move apart on the metal or one of them desorbs.", "vibrations": "calculated and estimated", "over_its_transition_state": {"log10_prefactor_per_second_at_250_C": 12.5, "arrhenius_activation_energy_eV_at_250_C": {"r²SCAN+rVV10": 0.15, "rev-vdW-DF2": 0.17, "optB88-vdW": 0.23}, "log10_rate_constant_per_second": {"r²SCAN+rVV10": [10.7, 11.0, 11.3, 11.5], "rev-vdW-DF2": [10.5, 10.9, 11.1, 11.3], "optB88-vdW": [9.7, 10.2, 10.6, 10.9], "spread": [1.0, 0.8, 0.7, 0.6]}}, "log10_reverse_rate_constant_per_second": {"r²SCAN+rVV10": [7.6, 8.7, 9.5, 10.0], "rev-vdW-DF2": [8.2, 9.2, 9.9, 10.4], "optB88-vdW": [8.8, 9.7, 10.3, 10.7], "spread": [1.2, 1.0, 0.8, 0.7]}, "log10_rate_of_first_reaching_its_product_per_site_per_second": {"r²SCAN+rVV10": [10.7, 11.0, 11.3, 11.4], "rev-vdW-DF2": [10.5, 10.9, 11.1, 11.3], "optB88-vdW": [9.7, 10.2, 10.6, 10.9], "spread": [1.0, 0.8, 0.7, 0.5]}, "log10_rate_per_site_per_second": {"r²SCAN+rVV10": [3.1, 2.3, 1.8, 1.4], "rev-vdW-DF2": [2.3, 1.7, 1.3, 0.9], "optB88-vdW": [0.9, 0.6, 0.3, 0.1], "spread": [2.2, 1.7, 1.5, 1.3]}}]}, "notes_on_the_results": {"doubts": ["In C₅H₁₄NSi* → CH₂* + C₄H₁₂NSi* nothing was followed to the gas. Its products lie where the path ended, which may be far above their lowest places. So the molecule may decompose nearly as fast as it crosses that top."]}, "run_times": ["r²SCAN+rVV10 relaxation, with the learned potential PET-MAD choosing the steps, 2 runs (147 atoms): 143 to 467 s each on 16 vCPUs (AMD EPYC, Intel Xeon).", "r²SCAN+rVV10 single point, with a search for lower electronic states, 5 runs (147 atoms): 839 to 1,674 s each on 16 vCPUs (AMD EPYC, Intel Xeon).", "search for the step's paths with the learned potential PET-MAD and D3(BJ) (147 atoms): 2,998 s on 32 vCPUs (AMD EPYC).", "r²SCAN+rVV10 search for saddles and their ends in the DFT code, with the learned potential PET-MAD choosing the steps (147 atoms): 8,126 s on 16 vCPUs (Intel Xeon).", "rev-vdW-DF2 single point, with a search for lower electronic states (147 atoms): 439 s on 16 vCPUs (AMD EPYC).", "optB88-vdW single point, with a search for lower electronic states (147 atoms): 1,711 s on 16 vCPUs (Intel Xeon).", "RPBE single point, with a search for lower electronic states (147 atoms): 1,494 s on 16 vCPUs (Intel Xeon).", "rev-vdW-DF2 single points on 2 structures in the DFT code, with a search for lower electronic states (147 atoms): 1,165 s on 16 vCPUs (Intel Xeon).", "optB88-vdW single points on 2 structures in the DFT code, with a search for lower electronic states (147 atoms): 1,491 s on 16 vCPUs (Intel Xeon).", "RPBE single points on 2 structures in the DFT code, with a search for lower electronic states (147 atoms): 899 s on 16 vCPUs (AMD EPYC).", "r²SCAN+rVV10 force constants by finite differences in the DFT code, 4 runs (147 atoms): 627 to 6,399 s each on 16 vCPUs (AMD EPYC, Intel Xeon)."]}